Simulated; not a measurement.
{"formula": "CH3NH3SnBr3", "space_group": "Pm", "property": "relaxed structure and formation energy", "method": {"name": "r²SCAN+rVV10", "program": "dft", "known_error": "On molecular and organic crystals with hydrogen in our tests, none with a Hubbard U, it put 14 formation energies 0.1 eV per atom below their measured enthalpies, and made volumes 5% too small, on average. Its competing phases and elements may have used any of our builds. Put on one zero, their energies agreed within 0.13 meV per atom in nine of ten, but about one magnetic run in fifty ended in another state."}, "notes": ["The values with spin–orbit coupling rest on a further run, with no atom moved. All the others leave it out.", "The hull is built from a list of measured and predicted phases of these elements, in the same method. Most of those were relaxed by a learned potential and then loosely by DFT, which in a few left the potential's cell as it was.", "The formation energy leaves out zero-point energy, which matters with so much hydrogen, and in our tests those of compounds rich in N–H bonds lay 0.06 to 0.19 eV per atom below their measured enthalpies.", "An organic compound can lie far above the hull and still keep, since its bonds change only over high barriers.", "A label such as H1 counts that element's sites, in the structure's order.", "Another structure of this formula may hold other molecules, as an isomer does, and then isn't a form of the same compound.", "With spin–orbit coupling a gap in r²SCAN+rVV10 is usually too narrow, so it needn't be nearer the real one than the gap without."], "caution": "Some of these results are doubtful; see the notes after them.", "structure": {"cell": {"a": 5.846, "b": 5.796, "c": 5.934, "beta": 97.4}, "sites": [["N", "1a", 0, 0, 0], ["H", "1a", 0.1042, 0, 0.153], ["H", "1a", 0.0245, 0, 0.6497], ["H", "2c", 0.2481, 0.1542, 0.8202], ["H", "2c", 0.8962, 0.1437, 0.9943], ["Sn", "1b", 0.5802, 0.5, 0.378], ["C", "1a", 0.1412, 0, 0.808], ["Br", "1a", 0.5573, 0, 0.3512], ["Br", "1b", 0.1058, 0.5, 0.3606], ["Br", "1b", 0.6555, 0.5, 0.8472]], "relaxed_in": "r²SCAN+rVV10", "before_relaxation": {"source": "a calculated one from the Alexandria database", "space_group": "Pm", "cell": {"a": 6.122, "b": 5.925, "c": 6.185, "beta": 94.73}, "sites": [["N", "1a", 0, 0, 0], ["H", "1a", 0.0011, 0, 0.1676], ["H", "1a", 0.209, 0, 0.745], ["H", "2c", 0.3107, 0.1517, 0.9838], ["H", "2c", 0.9116, 0.142, 0.9459], ["Sn", "1b", 0.6699, 0.5, 0.4429], ["C", "1a", 0.2244, 0, 0.9226], ["Br", "1a", 0.7234, 0, 0.4598], ["Br", "1b", 0.2253, 0.5, 0.3922], ["Br", "1b", 0.7119, 0.5, 0.902]]}}, "values": {"formation_energy_eV_per_atom": -0.521, "energy_above_hull_meV_per_atom": 41, "cohesive_energy_eV_per_atom": 3.39, "band_gap_eV": 0.99, "gap_is_direct": true, "least_direct_gap_eV": 0.99, "density_g_per_cm3": 3.25, "volume_Å3_per_atom": 16.62, "magnetic_order": "none", "formation_energy_with_spin_orbit_eV_per_atom": -0.518, "band_gap_with_spin_orbit_eV": 0.74, "least_direct_gap_with_spin_orbit_eV": 0.74, "dimensions_of_bonding": 2, "is_polar": true, "nearest_neighbours_Å": {"N–H": 1.03, "H–C": 1.09, "H–Br": 2.59, "Sn–Br": 2.76}, "neighbours": {"N": "3 H at 1.03 Å and 1 C at 1.49 Å", "H1": "1 N at 1.03 Å, facing 1 Br at 2.76 Å (N–H···Br 144°)", "H2 and H3": "1 C at 1.09 Å", "H4": "1 N at 1.03 Å, facing 1 Br at 2.59 Å (N–H···Br 162°)", "Sn": "6 Br at 2.76 to 3.24 Å [SnBr₆ octahedron, uneven bonds, angles 73 to 103°]", "C": "3 H at 1.09 Å and 1 N at 1.49 Å", "Br1": "1 H at 2.76 Å (bonded to another atom) and 2 Sn at 2.90 Å (Sn–Br–Sn 172°)", "Br2": "2 Sn at 2.76 and 3.09 Å (176° apart)", "Br3": "2 H at 2.59 Å (bonded to other atoms) and 2 Sn at 2.76 and 3.24 Å (Sn–Br–Sn 163°)"}, "lowest_mixture_of_other_formulas": [{"formula": "NH4Br", "space_group": "P-43m", "share_of_atoms": 0.5, "formation_energy_eV_per_atom": -0.6, "structure_is_from": "the Materials Project"}, {"formula": "SnBr2", "space_group": "Pnma", "share_of_atoms": 0.25, "formation_energy_eV_per_atom": -0.832, "structure_is_from": "the Materials Project"}, {"formula": "CH4", "space_group": "I-43m", "share_of_atoms": 0.208, "formation_energy_eV_per_atom": -0.258, "structure_is_from": "the Materials Project"}, {"formula": "C", "share_of_atoms": 0.042}], "energy_above_that_mixture_meV_per_atom": 41}, "notes_on_the_results": {"notes": ["DFT reaches this structure both by itself and after a learned potential has taken the relaxation's first steps. No distortion of lower symmetry was looked for, except any that an order of spins or orbitals brings, so the crystal may be unstable against one.", "The crystal's relaxation moved far from the starting structure.", "Through its 6 Br, Sn shares corners with 6 Sn (Sn–Br–Sn 163 to 176°). That count leaves out N and C.", "The strongest bonds, judged by their lengths, form layers and separate CH₃NH₃ groups, and the shortest contact between those is H–Br at 2.59 Å. Between atoms other than H it is Sn–Br at 3.24 Å.", "The formation energy is relative to N₂ molecules, H₂ molecules, grey Sn, graphite and solid Br₂.", "Another structure of this formula, one from the Materials Project in space group Pnma, lies 2 meV per atom below the crystal, which counts as a tie, and its volume is about 2% smaller.", "No moments survive from a start with parallel spins.", "The band gap is direct, at the zone-boundary point k = (0.5, 0.5, −0.5). Here k is in the reciprocal axes of the conventional cell.", "At its size, the gap in r²SCAN+rVV10 is typically 20 to 40% too narrow, by our tests, and can be under half the real one."]}, "run_times": {"relaxation_and_ground_state": ["The learned potential PET-MAD, first guess at the structure, which DFT may not use (12 atoms): 14 s on 4 vCPUs (AMD EPYC).", "r²SCAN+rVV10 single point, 3 runs (12 atoms): from 11 s (36 k-points) to 20 s (48 k-points, spin-polarised) on 4 vCPUs (Intel Xeon), summing to 51 s.", "r²SCAN+rVV10 relaxation, 5 runs (12 atoms): from 8 s (36 k-points, 3 steps) to 21 s (48 k-points, 13 steps) on 16 vCPUs (Intel Xeon), summing to 82 s.", "r²SCAN+rVV10 single point with band energies (12 atoms, 48 k-points, bands at 125 k-points): 10 s on 16 vCPUs (Intel Xeon).", "r²SCAN+rVV10 single point with band energies, 3 runs (12 atoms, 48 k-points): from 9 s (bands at 10 k-points) to 18 s (bands at 28 k-points) on 4 vCPUs (Intel Xeon), summing to 40 s.", "r²SCAN+rVV10+SOC single point with band energies, 2 runs (12 atoms, 36 k-points): 8 s (bands at 12 k-points) and 14 s (with a search for the band edges over many further k-points) on 16 vCPUs (Intel Xeon).", "Together these used 37 vCPU-minutes."]}}